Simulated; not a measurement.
{"formula": "PbAlO(BO3)", "space_group": "Pnma", "property": "relaxed structure and ground state", "method": {"name": "r²SCAN", "program": "dft", "spin_orbit_shift_from": {"band gap": "r²SCAN+SOC", "formation energy": "r²SCAN+SOC"}, "in_general": "The crystal is relaxed with density functional theory in a plane-wave PAW code, using r²SCAN, a meta-GGA functional, with spin. DFT starts from a learned potential's guess (PET-MAD or PET-OMat) where that lies near the starting structure, and from the starting structure too where the guess goes far. A few collinear magnetic orders are tried wherever a moment survives, and the relaxation keeps the starting symmetry unless such an order lowers it. All this is at 0 K, for perfectly ordered crystals, without zero-point energy, spin–orbit coupling, a Hubbard U or long-range dispersion forces."}, "structure": {"cell": {"a": 7.026, "b": 5.747, "c": 8.044}, "sites": [["Pb", "4c", 0.0688, 0.25, 0.362], ["Al", "4a", 0, 0, 0], ["B", "4c", 0.271, 0.25, 0.7571], ["O", "4c", 0.1642, 0.25, 0.9005], ["O", "4c", 0.4022, 0.25, 0.3888], ["O", "8d", 0.1729, 0.5437, 0.1842]], "relaxed_in": "r²SCAN", "starting_structure": "a measured one from the Crystallography Open Database", "before_relaxation": {"space_group": "Pnma", "cell": {"a": 6.921, "b": 5.713, "c": 8.021}, "sites": [["Pb", "4c", 0.0623, 0.25, 0.3619], ["Al", "4a", 0, 0, 0], ["B", "4c", 0.2701, 0.25, 0.7585], ["O", "4c", 0.1669, 0.25, 0.9039], ["O", "4c", 0.4002, 0.25, 0.3885], ["O", "8d", 0.1722, 0.5436, 0.1844]]}}, "values": {"volume_Å3_per_atom": 11.6, "density_g_per_cm3": 6.32, "formation_energy_eV_per_atom": -2.533, "cohesive_energy_eV_per_atom": 5.96, "band_gap_eV": 3.43, "least_direct_gap_eV": 3.54, "formation_energy_with_spin_orbit_eV_per_atom": -2.493, "band_gap_with_spin_orbit_eV": 3.24, "magnetic_order": "none"}, "measured": ["Measured at an unlisted temperature: a = 6.921 Å, b = 5.713 Å and c = 8.021 Å (Park et al., Solid State Sciences 5, 565, 2003; COD 1533961). The relaxed volume is 2.4% larger. In the measured cell, the relaxed fractional coordinates put every atom within 0.05 Å of its measured place."], "notes_on_the_results": {"notes": ["Relaxed PbAlO(BO₃): space group Pnma, 28 atoms in the primitive cell, 11.60 Å³ per atom, 6.32 g/cm³", "Neighbours: Pb has 4 O (3 at 2.33 and 1 at 2.35 Å) [PbO₄, all to one side, with angles of 68, 75, 93 and 125°]. Al has 6 O (2 at 1.83, 2 at 1.93 and 2 at 2.01 Å) [AlO₆ octahedron, angles 81 to 99°]. B has 3 O at 1.38 Å. O1 has 1 B at 1.38 Å and 2 Al at 2.01 Å. O2 has 2 Al at 1.83 Å (104° apart) and 2 Pb at 2.33 and 2.35 Å. O3 has 1 B at 1.38 Å, 1 Al at 1.93 Å (B–O–Al 128°) and 1 Pb at 2.33 Å. The shortest Al–Al distance is 2.87 Å, Pb–Al 3.28 Å and Pb–Pb 3.76 Å.", "Formation energy: −2.533 eV per atom, from fcc Pb (space group Fm-3m), fcc Al (space group Fm-3m), α-rhombohedral B (space group R-3m) and O₂ molecules.", "Magnetism: no moments survive from a start with parallel spins.", "Band gap (r²SCAN): 3.43 eV, indirect, from Γ to a point near k = (0.04, 0.23, 0.29). The least direct gap is 3.54 eV, at a point near k = (0, 0.13, 0). Here k is in the reciprocal axes of the conventional cell.", "Band gap in r²SCAN, with spin–orbit coupling: 3.24 eV, against 3.43 eV without it. With it the least direct gap is 3.29 eV.", "In r²SCAN the coupling raises the formation energy by 0.040 eV per atom, to −2.493."]}, "run_times": {"this_calculation": ["r²SCAN single point, 3 runs (28 atoms): from 6 s (24 k-points) to 23 s (120 k-points) on 4 vCPUs, summing to 47 s.", "r²SCAN relaxation (28 atoms, 36 k-points, 6 steps): 18 s on 4 vCPUs (Intel Xeon 6975P-C).", "r²SCAN single point with band energies, 2 runs (28 atoms, 36 k-points): 14 s (bands at 7 k-points) and 18 s (bands at 56 k-points) on 4 vCPUs.", "r²SCAN single point with band energies, 2 runs (28 atoms, 36 k-points): 3 s (bands at 14 k-points) and 4 s (bands at 7 k-points) on 16 vCPUs (AMD EPYC).", "r²SCAN+SOC single point with band energies (28 atoms, 24 k-points, bands at 13 k-points): 29 s on 4 vCPUs (Intel Xeon 6975P-C).", "r²SCAN+SOC single point with band energies (28 atoms, 24 k-points, with a search for the band edges over many further k-points): 17 s on 16 vCPUs (AMD EPYC).", "Together these used 15 vCPU-minutes."]}}